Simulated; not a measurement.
{"formula": "NaCrZr2F11", "space_group": "C2/m", "property": "effective masses", "method": {"name": "r²SCAN+U without spin–orbit coupling or phonons, as the bare bands' conductivity masses, averaged over each edge's carriers at 300 K", "program": "The DFT code and BoltzTraP2 26.3.1"}, "notes": ["A carrier's mass is the harmonic mean over directions.", "The distance to the next band is the least at one k-point, among the states within 0.1 eV of the edge.", "The masses are averaged over magnetic domains.", "The moments are held in their order, which a real crystal may have lost at 300 K. Another order, even of nearly the same energy, can halve or double a heavy mass.", "Values are capped at 50 mₑ. A heavier mass is only rough, and the interpolation's noise can make it far too light.", "These masses can depend strongly on the U, and with the same U two codes differed by a quarter in one of our tests. Real carriers in such a crystal may hop as small polarons, which are left out.", "The remaining notes are on the crystal's structure and ground state.", "In our tests on five chlorides and bromides, the gap in r²SCAN with a U was up to 1.5 eV too narrow. We have tested no fluoride, whose gap may be several eV too narrow.", "r²SCAN+U can choose the wrong magnetic order, or give one to a crystal that really has none."], "caution": "Some of these results are doubtful; see the notes after them.", "values": {"electron_mass_mₑ": 35, "electron_masses_by_direction_mₑ": {"at 11° from the normal to the ab plane": 23, "at 11° from a": 27, "along b": "over 50"}, "electron_density_of_states_mass_mₑ": 16, "effective_density_of_conduction_states_at_300_K_per_cm3": 1.6e+21, "distance_to_the_next_conduction_band_of_its_spin_eV": 0.08, "hole_mass_mₑ": "over 50", "hole_masses_by_direction_mₑ": {"along c": "over 50", "along b": "over 50", "normal to the bc plane": "over 50"}, "hole_density_of_states_mass_mₑ": 29, "effective_density_of_valence_states_at_300_K_per_cm3": 3.9e+21, "distance_to_the_next_valence_band_of_its_spin_eV": 1.03}, "structure": {"cell": {"a": 9.12, "b": 6.821, "c": 7.86, "beta": 116.66}, "sites": [["Na", "2a", 0, 0, 0], ["Cr", "2c", 0, 0, 0.5], ["Zr", "4i", 0.4929, 0, 0.7653], ["F", "2d", 0, 0.5, 0.5], ["F", "4g", 0, 0.3307, 0], ["F", "4i", 0.2413, 0, 0.6529], ["F", "4i", 0.2679, 0, 0.1078], ["F", "8j", 0.0245, 0.2113, 0.3096]], "relaxed_in": "r²SCAN+U (U = 1 eV on Cr)", "starting_structure": "a calculated one from the Open Quantum Materials Database"}, "ground_state": {"method": "r²SCAN+U", "program": "dft", "energy_above_hull_meV_per_atom": 14, "magnetic_order": "antiferromagnetic"}, "notes_on_the_results": {"notes": ["Electrons: 23.3 mₑ at 11° from the normal to the ab plane, 27.2 at 11° from a and 160 along b, with a harmonic mean of 34.8. Their density-of-states mass, with all bands and valleys, is 15.8 mₑ. At the edge's own wavevector, the next band of its spin lies 0.19 eV higher. Among the states within 0.1 eV of the edge, that vertical distance falls to about 0.08 eV.", "Holes: 1600 mₑ along c, 1900 along b and 27000 normal to the bc plane, with a harmonic mean of 2500. Their density-of-states mass, with all bands and valleys, is 28.9 mₑ. At the edge's own wavevector, the next band of its spin lies 1.06 eV lower. Among the states within 0.1 eV of the edge, that vertical distance falls to about 1.03 eV.", "The gap of these bands, 1.81 eV, is well under HSE06's, 3.36, but HSE06 can overstate the gaps of such compounds, so either may be the nearer.", "The magnetic cell is twice as large as the crystal's primitive cell. That folds the bands, so the next band can be the same one, brought from another wavevector.", "The remaining notes are on the crystal's structure and ground state.", "The lowest calculated mixture of competing phases rests on the fitted energy of Cr, with which that metal's compounds are usually off by 0.1 eV for each of its atoms, and seldom by over 0.3. Alloys and other metal-rich compounds of Cr are left out in r²SCAN+U, and one of them might lower the mixture."], "on_the_method": {"known_error": "We have no test on magnets or on bands as narrow as its electrons' and holes', whose masses depend strongly on the functional and the U, and whose real carriers often hop as small polarons."}}, "run_times": {"this_property": ["r²SCAN+U single point with band energies, 6 runs (30 atoms, 96 k-points, spin-polarised): from 27 s (bands at 2 k-points) to 3.6 min (bands at 320 k-points) on 16 vCPUs (Intel Xeon), summing to 12 min.", "BoltzTraP2, band interpolation and Boltzmann transport (30 atoms, 8 bands, 372 irreducible k-points): 4 s on 4 vCPUs (AMD EPYC).", "Together these used 3.1 vCPU-hours."]}}